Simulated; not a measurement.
{"formula": "Au6InGa2", "space_group": "C2/c", "property": "orbital make-up of the electronic states", "method": {"name": "r²SCAN, with Löwdin's projections of the states", "program": "our DFT code", "known_error": "In our tests on 61 crystals, our DFT code and VASP agreed within 0.05 eV on a centre and 1 point on a share nine times in ten, but another choice of orbitals often changes a share by 10 to 60% of itself, and typically moves a centre by 0.1 eV, or by 0.3 for an early metal's d and 0.7 for a metal's p."}, "notes": ["Our DFT code projects the states on free atoms' orbitals, made orthogonal by Löwdin's method, and our own script averages over energy, so counts and shares are approximate.", "A shell's centre is the mean energy of the middle 80% of its filled states, over all its element's atoms, and its marks are the means around their 10% and 90% points. Its count includes its share of the bonds, so a formally empty shell has one too.", "Energies are from the Fermi level, and states are counted down to −12 eV, or −17 for In 5s, In 5p, Ga 4s and Ga 4p. A shell may have gaps between its marks, so its centre is a mean and needn't be a level. Weight in a distant band can pull a mark far out, and the centre too.", "Densities of states are of both spins, and are converged to about 5%, except beside narrow peaks and in dips. Those at the Fermi level are averaged over about 0.1 eV, so beside a steep edge they take in its tail.", "The rest of the states lies in shells that aren't named, such as most elements' outer s, or in no orbital, as between the atoms. Most metals' empty p shells aren't projected on, so their neighbours' counts and shares take in part of that weight.", "These states are calculated without spin–orbit coupling, which would split Au 5d and In 5p."], "values": {"filled_shells": {"Au 5d": {"electrons_per_atom": 9.7, "centre_eV": -4.74, "lower_mark_eV": -6.4, "upper_mark_eV": -3.0}, "In 5s": {"electrons_per_atom": 1.3, "centre_eV": -5.67, "lower_mark_eV": -8.9, "upper_mark_eV": -1.0}, "In 5p": {"electrons_per_atom": 2.1, "centre_eV": -4.06, "lower_mark_eV": -7.9, "upper_mark_eV": -0.7}, "Ga 4s": {"electrons_per_atom": 1.4, "centre_eV": -6.56, "lower_mark_eV": -9.6, "upper_mark_eV": -1.1}, "Ga 4p": {"electrons_per_atom": 2.3, "centre_eV": -4.19, "lower_mark_eV": -7.8, "upper_mark_eV": -0.6}}, "states_at_the_fermi_level_per_eV_per_atom": 0.26, "mean_states_per_eV_per_atom_in_ranges_from_the_fermi_level": {"−1.5 to 0 eV": 0.32, "−0.3 to 0 eV": 0.28, "0 to 0.3 eV": 0.25, "0 to 1.5 eV": 0.27}, "shares_at_the_fermi_level_percent": {"Ga 4p": 28, "Au 5d": 19, "In 5p": 14, "Ga 4s": 9, "In 5s": 4, "the rest": 25}, "states_at_the_fermi_level_per_eV_per_atom_of_its_element": {"Au 5d": 0.077, "In 5s": 0.1, "In 5p": 0.32, "Ga 4s": 0.11, "Ga 4p": 0.33}}, "structure": {"cell": {"a": 16.928, "b": 9.042, "c": 4.426, "beta": 102.13}, "sites": [["Au", "8f", 0.0697, 0.1011, 0.0435], ["Au", "8f", 0.1139, 0.3938, 0.3027], ["Au", "8f", 0.2461, 0.3945, 0.853], ["In", "4e", 0, 0.6427, 0.25], ["Ga", "8f", 0.1625, 0.1557, 0.6045]], "relaxed_in": "r²SCAN", "starting_structure": "a calculated one from the Alexandria database"}, "ground_state": {"method": "r²SCAN", "program": "our DFT code", "energy_above_hull_meV_per_atom": 28, "magnetic_order": "none"}, "notes_on_the_results": {"notes": ["Within 1.5 eV of the Fermi level the density of states, per eV and atom and averaged over about 0.1 eV, is highest (0.38) at the lower end of that range. Within 1.5 eV of the Fermi level it is lowest (0.25) at +0.25 eV."]}, "run_times": {"this_property": ["Our DFT code, r²SCAN single point with density of states (18 atoms, 200 k-points, 1,215-point k-mesh for the density of states): 3.6 min on 16 vCPUs (Intel Xeon)."]}}